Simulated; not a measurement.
{"formula": "Mg6MnO8", "space_group": "Fm-3m", "property": "Raman spectrum", "method": {"name": "harmonic modes at Γ, from force constants by displacements in r²SCAN+U, and Raman tensors by perturbation theory in PBEsol, with Placzek's formula for a powder's areas at 532 nm and 300 K, off resonance", "program": "The DFT code, with our own scripts for the modes, their symmetries and their areas", "known_error": "In our tests on 11 magnets with a gap, ten of them with a U, half of 62 measured Raman lines were met within 1.2%, and nine in ten within 3.8%."}, "notes": ["Strongest means of largest area. Widths aren't calculated, and a narrow line may stand taller.", "At third order the DFT code takes a magnet only in a GGA without a U, whose gap is usually far too narrow, and the response may then be several times too large. So the lines' areas, the permittivity and any longitudinal frequency are unsettled, and nothing that rests on them counts as a value.", "Only a few kinds of bond are examined in naming a mode's motion, so it may also stretch others.", "The magnetic order has less symmetry than the atoms, and the modes are averaged over its domains, so any splitting that it causes is left out.", "Scattering by magnons is left out.", "The remaining notes are on the crystal's structure and ground state.", "In our tests on oxides, the gap in r²SCAN with a U missed measured ones by 0.5 eV on average, and was about as often too wide as too narrow.", "r²SCAN+U can choose the wrong magnetic order, or give one to a crystal that really has none."], "caution": "Some of these results are doubtful; see the notes after them.", "values": {"lines_allowed_by_symmetry": 4, "strongest_line_cm-1": null, "strongest_line_percent_of_area": null, "strongest_line_efficiency_1e-9_per_cm_per_sr": null, "total_efficiency_1e-9_per_cm_per_sr": null, "lines": [{"frequency_cm-1": 387, "symmetry": "T2g", "area_percent_of_strongest": null, "kinetic_energy_and_motion": "O 100%"}, {"frequency_cm-1": 480, "symmetry": "Eg", "area_percent_of_strongest": null, "kinetic_energy_and_motion": "O 100%; stretches Mn–O"}, {"frequency_cm-1": 586, "symmetry": "T2g", "area_percent_of_strongest": null, "kinetic_energy_and_motion": "O 100%"}, {"frequency_cm-1": 622, "symmetry": "A1g", "area_percent_of_strongest": null, "kinetic_energy_and_motion": "O 100%; stretches Mn–O"}], "optical_modes_by_where_symmetry_allows_them": {"Raman": "A1g + Eg + 2T2g", "infrared": "6T1u", "neither Raman nor infrared": "A2u + Eu + T1g + 3T2u"}, "mean_electronic_permittivity_in_PBEsol": null}, "structure": {"cell": {"a": 8.368}, "sites": [["Mg", "24d", 0, 0.25, 0.25], ["Mn", "4a", 0, 0, 0], ["O", "8c", 0.25, 0.25, 0.25], ["O", "24e", 0.2287, 0, 0]], "relaxed_in": "r²SCAN+U (U = 1.7 eV on Mn)", "starting_structure": "a calculated one from the Open Quantum Materials Database"}, "ground_state": {"method": "r²SCAN+U", "program": "dft", "energy_above_hull_meV_per_atom": 0, "magnetic_order": "antiferromagnetic"}, "notes_on_the_results": {"notes": ["By the unsettled areas, the line of largest area, at 622 cm⁻¹ and of symmetry A1g, has an efficiency of 146 × 10⁻⁹ per cm and steradian, and 58% of the area of all the lines. Together, they have 252 × 10⁻⁹ per cm and steradian.", "In the vibration at 622 cm⁻¹, with the largest move of an atom taken as 0.1 Å, the first-order changes of length include +0.10 Å for Mn–O (1.91 Å long).", "For the three strongest lines by the unsettled areas, the sites with at least 15% of the kinetic energy are: O2 (100%) in the A1g line at 622 cm⁻¹; O1 (68%) and O2 (32%) in the T2g line at 387 cm⁻¹; O2 (100%) in the Eg line at 480 cm⁻¹. An element's sites are numbered in the structure's order.", "With a least direct gap of only 2.31 eV in PBEsol, the Raman strengths are rough, and in our test a gap of 1.2 eV gave ZnO the wrong strongest line. They grow fast as a gap narrows, so any error in the gap shows in them, and a laser of 2.33 eV that is near the real gap, or above it, gives other strengths, by resonance.", "A separate calculation of its harmonic spectrum, by frozen waves, found no imaginary mode at its own wavevectors."]}, "run_times": {"this_property": ["r²SCAN+U finite-difference Γ-point phonons with their ground state (30 atoms, 36 k-points, spin-polarised): 1.8 min on 16 vCPUs (AMD EPYC).", "PBEsol single point (30 atoms, 36 k-points, spin-polarised): 7 s on 4 vCPUs (AMD EPYC).", "PBEsol single point (30 atoms, 150 k-points, spin-polarised): 10 s on 16 vCPUs (Intel Xeon).", "PBEsol DFPT Raman tensors and χ⁽²⁾ with their ground state (30 atoms, 48 k-points, 4×4×4 k-mesh for the field's response in a reduced basis, spin-polarised): 15 min on 16 vCPUs (AMD EPYC).", "PBEsol single point with band energies, 3 runs (30 atoms, 150 k-points, spin-polarised): from 13 s (bands at 66 k-points) to 29 s (bands at 12 k-points) on 16 vCPUs, summing to 57 s.", "Together these used 4.9 vCPU-hours."]}}